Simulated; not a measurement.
{"material": "ZrO2 with Te on 12.5% of the cation sites, stress-free", "series": ["ZrO2 with 4 X on cation sites, in a cell of 32 formula units, stress-free: the element X changes", "Fluorite oxides with 4 Te on cation sites, in a cell of 32 formula units, stress-free: the host changes", "ZrO2 with n Te on cation sites, in a cell of 32 formula units, stress-free: the number n changes"], "method": "Plane-wave PAW DFT in our DFT code, with static nuclei, in a neutral periodic cell of 32 formula units, Zr28Te4O64. Structures were searched with the learned potential PET-MAD, which also proposed the steps, and relaxed on r²SCAN+rVV10's forces at the k-point (¼, ¼, ¼). Values in r²SCAN, PBEsol and LDA are each relaxed again in that functional, on its own lattice, and HSE06's are single points on the r²SCAN+rVV10 structures. Energies, gaps and charges are taken on four k-points that include Γ, after a search for lower electronic states, which also tries spin in the main method, and in the others if the gap is narrow. A gap is between the last filled and the first empty level there, a defect's included. The smooth cutoff is centred at 570 eV, or 510 eV in HSE06. The cell's edges are free and its angles held. The polar phase's long axis is a, its polar and spacer layers alternate along b, and its polar axis is c. Space groups are those of the pure oxides. The starting state was tested for a plateau by relaxing its atoms further, towards 0.001 eV/Å, and then its cell if they moved, and any fall of over 0.5 meV per formula unit was kept. The reversed states and any minimum on a route weren't tested so. The cations are in one fixed quasi-random arrangement. Coordinations are Hoppe's effective ones, with their weighted bond lengths. The dopants' and vacancies' sites aren't searched again in the reversed state, so it can differ in energy. Uniform reversal is a climbing elastic band on which the rows of anions along c are held in step, as is the ions' net shift along a and b. The atoms are otherwise free. A barrier is its top over the starting state. That top wasn't tested for a second unstable direction, so a lower way may lie beside it. The polarisation is half the charge that a reversal moves along c, by Berry phases. Those phases, and the images' and the reversed state's energies, are at (¼, ¼, ¼). The steepest slope is the field along c at which the band's own path would run downhill throughout. Nothing is relaxed in a field, so it only estimates the intrinsic coercive field. Real films switch by nuclei and moving walls, at lower fields. The free path holds no atoms, and its barrier depends on the cell's size. It was searched with PET-MAD, on which its way between the saddles rests. The other methods have only the saddle that is highest in the main one.", "known_errors": ["The checks against measurements give mean differences, for r²SCAN+rVV10 unless another method is named. Our marks were set beforehand. A value's is in brackets, and changes between compositions or stresses have to be within 50% of their size, with 80% going the right way.", "The polarisation by the tetragonal route, against spontaneous ones inferred from Y-doped HfO2 films: 12% off on 3 values (mark 20%). This met our marks.", "That polarisation, against √3 times the remanent one of (111) HfO2 films with Ce, Y or Zr: 2.1 times as large on 5 values (mark 20%); the changes are 46% off; 2 of 2 go the right way. This missed our marks. A remanent value counts only the part of a film that is polar and switches.", "The steepest slope of a uniform reversal's energy against its polarisation, on the route where it's least, against the coercive fields along c of (111) HfO2 films with Ce, Y or Zr: 7.7 times as large on 5 values (mark 50%). This missed our marks. Films switch by nuclei and moving walls.", "Barriers have no measured values. Other dopants weren't checked, nor the effects of vacancies or strain.", "VASP's r²SCAN+rVV10 differs by 4% on 22 barriers (of 74 meV per formula unit on average).", "In undoped crystals, on 24 barriers (of 106 meV per formula unit on average), the differences from the RPA are 5% for r²SCAN+rVV10, 7% for r²SCAN, 5% for PBEsol, 9% for LDA and 12% for HSE06.", "The free path is searched twice, the second time harder, and the lower sound one is kept. ", "Our DFT code warns that the Berry phases' mesh is coarse, but 2×2×4 k-points changed 15 polarisations by 0.3% at most.", "Another quasi-random arrangement of the dopants changed 48 uniform barriers by 11% on average, and 37 meV per formula unit at most."], "uniform_reversal": {"by the tetragonal structure": {"motion": "The threefold oxygens go back through their fluorite sites, and the same layers end polar.", "polarisation_uC_per_cm2": {"PBEsol": 45.3, "LDA": 47.1}, "steepest_slope_as_a_field_there_and_back_MV_per_cm": {"LDA": [27.2, 19.8]}, "no_field": "In r²SCAN and PBEsol the band takes another way, or is too irregular for one."}, "with the layers changing roles": {"motion": "The spacer layers turn polar as the polar ones turn into spacers. Halfway is the Pbcn structure, or the tetragonal one where the antipolar shift vanishes.", "polarisation_uC_per_cm2": {"PBEsol": 45.4, "LDA": 47.2}, "steepest_slope_as_a_field_there_and_back_MV_per_cm": {"PBEsol": [21.2, 18.6], "LDA": [22.4, 19.1]}, "antipolar_shift_near_halfway_A": {"PBEsol": 0.21, "LDA": 0.2}}, "across the cation planes": {"motion": "The threefold oxygens go on through a plane of cations, by the Pbcm structure. That moves charge the opposite way to the other two routes.", "polarisation_uC_per_cm2": {"PBEsol": 73.4, "LDA": 73.5}, "steepest_slope_as_a_field_there_and_back_MV_per_cm": {"PBEsol": [16.5, 16.9], "LDA": [17.1, 17.1]}}}, "easiest_uniform_route": {"PBEsol": "with the layers changing roles", "LDA": "by the tetragonal structure"}, "lowest_free_path_found": {"search": "PET-MAD relaxed 14 paths, towards 3 reversed states. The one that was kept, by its r²SCAN+rVV10 top, began as the route across the cation planes, taken by single rows of oxygen. It has 8 high summits in PET-MAD, of which r²SCAN+rVV10 refined 1."}, "run_times": ["tighter r²SCAN+rVV10 relaxations of the phases in our DFT code, 12 runs (96 atoms): 75 to 242 s each on 8 vCPUs (AMD EPYC, AMD EPYC 9755, Intel Xeon).", "one route's r²SCAN+rVV10 relaxations and elastic bands in our DFT code, with starts and steps from PET-MAD, 4 runs (96 atoms): 1,070 to 6,981 s each on 8 vCPUs (AMD EPYC, Intel Xeon).", "a search for paths with PET-MAD, and its r²SCAN+rVV10 saddles in our DFT code, 2 runs (96 atoms): 2,240 to 4,010 s each on 8 vCPUs (Intel Xeon).", "r²SCAN+rVV10 single points in our DFT code, with a search for lower electronic states and Bader charges (96 atoms): 1,272 s on 8 vCPUs (AMD EPYC).", "the phases, bands and saddle relaxed again in r²SCAN, in our DFT code, with steps from PET-MAD (96 atoms): 4,668 s on 8 vCPUs (Intel Xeon).", "tighter r²SCAN relaxations of the phases in our DFT code (96 atoms): 295 s on 8 vCPUs (Intel Xeon).", "r²SCAN single points in our DFT code, with a search for lower electronic states (96 atoms): 982 s on 8 vCPUs (Intel Xeon).", "the phases, bands and saddle relaxed again in PBEsol, in our DFT code, with steps from PET-MAD (96 atoms): 3,383 s on 8 vCPUs (Intel Xeon).", "tighter PBEsol relaxations of the phases in our DFT code (96 atoms): 138 s on 8 vCPUs (AMD EPYC).", "PBEsol single points in our DFT code, with a search for lower electronic states (96 atoms): 295 s on 8 vCPUs (Intel Xeon).", "the phases, bands and saddle relaxed again in LDA, in our DFT code, with steps from PET-MAD (96 atoms): 2,626 s on 8 vCPUs (Intel Xeon).", "tighter LDA relaxations of the phases in our DFT code (96 atoms): 231 s on 8 vCPUs (AMD EPYC).", "LDA single points in our DFT code, with a search for lower electronic states (96 atoms): 157 s on 8 vCPUs (Intel Xeon).", "HSE06 single points in our DFT code, with a search for lower electronic states (96 atoms): 1,868 s on 16 vCPUs (AMD EPYC).", "r²SCAN+rVV10 single points in our DFT code, with a search for lower electronic states and Berry phases (96 atoms): 4,822 s on 8 vCPUs (Intel Xeon).", "r²SCAN single points in our DFT code, with a search for lower electronic states and Berry phases (96 atoms): 3,101 s on 8 vCPUs (Intel Xeon).", "PBEsol single points in our DFT code, with a search for lower electronic states and Berry phases (96 atoms): 1,046 s on 8 vCPUs (Intel Xeon).", "LDA single points in our DFT code, with a search for lower electronic states and Berry phases (96 atoms): 684 s on 8 vCPUs (Intel Xeon).", "r²SCAN+rVV10 single points in our DFT code, with a search for lower electronic states, 2 runs (96 atoms): 229 to 300 s each on 8 vCPUs (AMD EPYC, Intel Xeon)."]}